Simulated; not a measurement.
{"formula": "Tb2Ti2O7", "space_group": "Fd-3m", "property": "lattice thermal conductivity", "of": {"temperature_K": 600}, "method": {"name": "the phonons' Boltzmann equation with three-phonon, four-phonon and isotope scattering, and wave-like tunnelling between branches, on forces from r²SCAN", "program": "Our DFT code, phono3py 4.13 and FourPhonon 1.3, with our own scripts for the force constants", "known_error": "In our tests near 300 K, some in PBEsol, crystals that were too anharmonic for this method or had imaginary modes came out at 0.3 to 4 times the measured value."}, "notes": ["The crystal is taken as perfectly ordered, and any mixing of its elements on one kind of site, as in a solid solution, would usually lower the conductivity, and greatly if their masses differ widely.", "Wavevectors q are in the reciprocal axes of the conventional cell.", "Our tests of these vibrations against measurement had no crystal with a partly filled 4f shell in the core.", "The remaining notes are on the crystal's structure and ground state.", "A real form can lie above another if it is made at high pressure or temperature. DFT can also misrank two forms, as r²SCAN puts rutile above anatase, and hcp Co above bcc.", "Tb is calculated as trivalent, with its 4f electrons held in the core, so their moment and levels are left out. Its PAW file is pslibrary's, regenerated with an added f projector that was set by agreement with VASP.", "Tb's filled 4f level can really lie above the anions' bands, and narrow the gap greatly.", "The gap in r²SCAN is usually too narrow, unless a real 4f level lies inside it."], "caution": "Some of these results are doubtful; see the notes after them.", "values": {"conductivity_W_per_m_K": null}, "structure": {"origin_choice": 2, "cell": {"a": 10.119}, "sites": [["Tb", "16c", 0, 0, 0], ["Ti", "16d", 0.5, 0.5, 0.5], ["O", "8a", 0.125, 0.125, 0.125], ["O", "48f", 0.4208, 0.125, 0.125]], "relaxed_in": "r²SCAN", "starting_structure": "a calculated one from the Materials Project"}, "ground_state": {"method": "r²SCAN", "program": "our DFT code", "energy_above_hull_meV_per_atom": 16, "magnetic_order_without_4f_moments": "none"}, "notes_on_the_results": {"notes": ["The conductivity isn't settled, since at 600 K the calculated widths of its phonons are on average 41.6% of their frequencies, counting none as over 100%, and we trust this perturbation theory only up to 8%. Without four-phonon scattering, whose calculated rates are unsure once they are so high, the mean width would be 24.1%. The fitted force constants give no imaginary phonon.", "The solution itself came to 1.54 W/(m K), as a mean over directions. That and the figures below may be far off, and count as no values. In our tests, crystals that were too anharmonic mostly came out at 0.4 to 0.9 times their measured conductivities, but CuI at 4 times. The force constants were fitted to the forces in 32 randomly displaced supercells, with Born charges found by perturbation theory in our DFT code with r²SCAN.", "The heat capacity is 3.28 MJ/(m³ K). In displacements as large as classical thermal motion's, the cubic forces are 19% of the harmonic ones. The strongest bonds set that figure, which says little of a loosely held atom. Over all the modes, most of which carry little heat, the phonons' widths are on average 41.6% of their frequencies, and would be 24.1% without four-phonon scattering. Four-phonon collisions make 38% of the scattering of those that carry the heat.", "Half of the heat is carried by phonons below 170 cm⁻¹, and nine tenths below 466, in a spectrum that reaches 801. Half is carried by free paths of over 0.20 nm, in modes that hold 7.8% of the heat capacity. Half is carried by phonons that are faster than 2.9 km/s, and half by those that live longer than 0.07 ps. These medians follow whichever modes still carry the heat, so more scattering can raise them.", "By frequency, in steps of 100 cm⁻¹ from zero, the shares of the heat are 16, 44, 11, 13, 9 and 3%, with 4% above 600. By branch, counted from the lowest at each wavevector, the first 6 carry 1, 1, 2, 3, 2 and 5%, and the other 60 together 86%.", "These are the 8 modes with the largest shares of the heat on this mesh of 343 wavevectors, each with its number of equivalent wavevectors, its frequency, speed and lifetime, and their joint share: branch 6 at q = (1/7, 1/7, 1/7), ×8, 53 cm⁻¹, 5.2 km/s, 0.29 ps, 2.8%; branch 11 at q = (3/7, 3/7, 1/7), ×24, 117 cm⁻¹, 6.4 km/s, 0.08 ps, 2.0%; branch 13 at q = (4/7, 4/7, 2/7), ×24, 127 cm⁻¹, 5.6 km/s, 0.10 ps, 1.9%; branch 14 at q = (3/7, 1/7, 1/7), ×24, 122 cm⁻¹, 5.1 km/s, 0.10 ps, 1.9%; branch 10 at q = (4/7, 4/7, 2/7), ×24, 117 cm⁻¹, 5.4 km/s, 0.10 ps, 1.8%; branch 6 at q = (2/7, 0, 0), ×6, 60 cm⁻¹, 4.5 km/s, 0.35 ps, 1.7%; branch 10 at q = (4/7, 2/7, 2/7), ×24, 114 cm⁻¹, 5.4 km/s, 0.09 ps, 1.6%; branch 9 at q = (5/7, 3/7, 1/7), ×48, 115 cm⁻¹, 3.5 km/s, 0.10 ps, 1.5%. The modes nearest Γ also stand for the longer waves that the mesh misses, so their shares, and those of the lowest frequencies, depend on the mesh. The four-phonon rates are sampled at random, so the lifetime and share of a mode that is scattered mostly that way can be far off.", "It would be 13% higher without four-phonon scattering, the same with one isotope of each element, and the same by relaxation times. Tunnelling between modes gives 87% of it, or 1.3 W/(m K), which is left out of the shares of the heat above. In grains of 100 nm, whose walls scatter every phonon, it is 1.54 W/(m K), or 100% as much. That includes 1.3 W/(m K) of tunnelling, which was calculated again with the walls' scattering added to the modes' widths. Of the heat in those grains, tunnelling aside, half is carried below 171 cm⁻¹ and nine tenths below 467, and the lowest three branches carry 5%. Tunnelling isn't calculated again for the mean values without four-phonon scattering and with one isotope of each element, but is held at 1.3 W/(m K).", "By the fitted force constants, the lowest optical mode at Γ is 22 cm⁻¹, with 96% of its kinetic energy on Tb; and the lowest mode of the waves that double the cell, at L, is 26 cm⁻¹, moving the atoms mostly across the wavevector, with 100% of its kinetic energy on Tb. Under 40 cm⁻¹ the fit can be off by tens of cm⁻¹, and can hide a weak instability. A mode can be low because its atoms are heavy, so these shares needn't show which atom is held most loosely.", "At 600 K its phonons are strongly damped. Heat then also shifts their frequencies, which is left out, and can change the value by a third or more. The 4f levels of Tb, which scatter phonons and hold heat in a real crystal, are left out.", "A separate calculation of its harmonic spectrum, by frozen waves, found no imaginary mode at its own wavevectors.", "The remaining notes are on the crystal's structure and ground state.", "The crystal lies 16 meV per atom above another structure of this formula, one from the Materials Project in space group P2_1."]}, "run_times": {"this_property": ["Drawing of randomly displaced supercells: 2 s on 4 vCPUs (Intel Xeon).", "Our DFT code, r²SCAN single point, 33 runs: from 10 s (66 atoms, 4 k-points) to 3.1 min (110 atoms, 2×2×2 k-mesh) on 4 vCPUs, summing to 22 min.", "Our DFT code, r²SCAN single point, 3 runs (110 atoms): from 13 s to 21 s (both of those: 4 k-points) on 16 vCPUs (AMD EPYC), summing to 51 s.", "Our DFT code, r²SCAN DFPT permittivity and Born charges with their ground state (22 atoms, 4×4×4 k-mesh, 6×6×6 k-mesh for the field's response in a reduced basis): 69 s on 16 vCPUs (AMD EPYC).", "phono3py and FourPhonon, phonon Boltzmann transport with three-phonon scattering and randomly sampled four-phonon processes, after a fit of force constants to given forces (22 atoms, 343 three-phonon q-points): 74 s on 16 vCPUs (Intel Xeon).", "Together these used 2.3 vCPU-hours."]}}